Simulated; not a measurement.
{"formula": "CuCrF6", "space_group": "R-3", "property": "lattice thermal conductivity", "of": {"temperature_K": 600}, "method": {"name": "the phonons' Boltzmann equation with three-phonon, four-phonon and isotope scattering but none by spins, and wave-like tunnelling between branches, on forces from r²SCAN+U", "program": "The DFT code, phono3py 4.13 and FourPhonon 1.3, with our own scripts for the force constants and the isotopes' scattering", "known_error": "In our test of r²SCAN near 300 K on 7 crystals with such strongly damped phonons, it was typically a factor of 1.4 from the measured value, and mostly too low. None of those was a metal or a magnet, or held hydrogen. Our tests used an earlier version of our scripts."}, "notes": ["The crystal is taken as perfectly ordered, and any mixing of its elements on one kind of site, as in a solid solution, would usually lower the conductivity, and greatly if their masses differ widely.", "The conductivity is a mean over directions, for the perfect lattice as it is at 0 K, whether or not that survives to this temperature.", "The force constants were fitted to the forces in 170 randomly displaced supercells, with Born charges found by perturbation theory with PBEsol+U, on the crystal as relaxed in that, with a U of 2.8 eV on Cr and 7 eV on Cu.", "The forces are those of the ferrimagnetic state that was calculated, at 0 K. Heat that the spins carry is left out, and so is their scattering of phonons. That scattering would lower the lattice's part, above all where the spins are disordered. In our test at 300 K, MnF₂, MnO and MnTe, and NiO and Fe₂O₃ with a U, came out at 0.7 to 1.4 times their measured conductivities, but Cr₂O₃ at 3.4 times.", "The strongest bonds set the cubic forces' share, which says little of a loosely held atom.", "The carriers' medians are weighted by the heat that each mode carries, and that of the free path needn't be the product of the other two. These medians follow whichever modes still carry the heat, so more scattering can raise them.", "Branches are counted from the lowest at each wavevector.", "The phonons' mesh has 1,089 wavevectors, and a listed mode's share of the heat is that of all its equivalent wavevectors together. The modes nearest Γ also stand for the longer waves that the mesh misses, so their shares, and those of the lowest frequencies, depend on the mesh.", "Tunnelling between branches is in the conductivity, and is left out of the shares of the heat and of the medians.", "The heat capacity and the diffusivity too are the vibrations' alone.", "Wavevectors q are in the reciprocal axes of the conventional cell.", "The remaining notes are on the crystal's structure and ground state.", "r²SCAN+U can choose the wrong magnetic order, or give one to a crystal that really has none."], "caution": "Some of these results are doubtful; see the notes after them.", "values": {"conductivity_W_per_m_K": 6.3, "conductivity_by_axis_W_per_m_K": {"a": 5.4, "b": 5.4, "c": 8.2}, "isotopically_pure_conductivity_W_per_m_K": 6.4, "conductivity_in_100_nm_grains_W_per_m_K": 5.4, "conductivity_by_axis_within_one_100_nm_grain_W_per_m_K": {"a": 4.7, "b": 4.7, "c": 6.8}, "frequency_below_which_heat_is_carried_in_100_nm_grains_cm-1": {"50%": 100, "90%": 248}, "percent_of_heat_by_the_lowest_three_branches_in_100_nm_grains": 81, "lattice_thermal_diffusivity_mm2_per_s": 1.8, "isochoric_heat_capacity_MJ_per_m3_K": 3.54, "heat_carriers": {"median_free_path_nm": 12, "median_speed_km_per_s": 3.6, "median_lifetime_ps": 3.1, "percent_of_heat_capacity_that_carries_half_the_heat": 2.2}, "frequency_below_which_heat_is_carried_cm-1": {"50%": 92, "90%": 222}, "percent_of_heat_by_frequency_cm-1": {"0 to 50": 21, "50 to 100": 36, "100 to 150": 27, "150 to 200": 4, "200 to 250": 4, "250 to 300": 1, "300 to 350": 1, "350 to 400": 2, "over 400": 4}, "percent_of_heat_by_branch": {"1": 35, "2": 31, "3": 18, "4": 0, "5": 1, "6": 1, "7 to 24": 13}, "modes_that_carry_the_most_heat": [{"branch": 2, "at": "q = (1/11, 0, 0)", "equivalent_wavevectors": 6, "frequency_cm-1": 26, "speed_km_per_s": 4.7, "lifetime_ps": 20, "percent_of_heat": 3.3}, {"branch": 2, "at": "q = (0, 1/11, 1/3)", "equivalent_wavevectors": 6, "frequency_cm-1": 35, "speed_km_per_s": 4.0, "lifetime_ps": 21, "percent_of_heat": 2.5}, {"branch": 3, "at": "q = (1/11, 0, 0)", "equivalent_wavevectors": 6, "frequency_cm-1": 39, "speed_km_per_s": 6.3, "lifetime_ps": 8.4, "percent_of_heat": 2.5}, {"branch": 1, "at": "q = (1/11, 0, 0)", "equivalent_wavevectors": 6, "frequency_cm-1": 25, "speed_km_per_s": 4.1, "lifetime_ps": 20, "percent_of_heat": 2.4}, {"branch": 1, "at": "q = (1/11, 0, 1/3)", "equivalent_wavevectors": 6, "frequency_cm-1": 30, "speed_km_per_s": 2.7, "lifetime_ps": 30, "percent_of_heat": 1.7}, {"branch": 3, "at": "q = (0, 0, 1/3)", "equivalent_wavevectors": 2, "frequency_cm-1": 49, "speed_km_per_s": 5.8, "lifetime_ps": 14, "percent_of_heat": 1.6}, {"branch": 1, "at": "q = (0, 1/11, 1/3)", "equivalent_wavevectors": 6, "frequency_cm-1": 32, "speed_km_per_s": 3.2, "lifetime_ps": 17, "percent_of_heat": 1.4}, {"branch": 3, "at": "q = (1/11, 0, 1/3)", "equivalent_wavevectors": 6, "frequency_cm-1": 63, "speed_km_per_s": 5.6, "lifetime_ps": 5.1, "percent_of_heat": 1.2}], "heat_capacity_weighted_anharmonic_linewidth_percent_of_frequency": 4.3, "cubic_forces_at_classical_thermal_displacements_percent_of_harmonic": 27, "four_phonon_percent_of_heat_carrying_phonons_scattering": 13, "tunnelling_percent_of_conductivity": 10}, "structure": {"cell": {"a": 4.824, "c": 13.17}, "sites": [["Cu", "3a", 0, 0, 0], ["Cr", "3b", 0, 0, 0.5], ["F", "18f", 0.0034, 0.3616, 0.2492]], "relaxed_in": "r²SCAN+U (U = 1 eV on Cr)", "starting_structure": "a calculated one, made by putting other elements into a structure from the Materials Project or the Crystallography Open Database and relaxing it with the learned potential PET-OMat"}, "ground_state": {"method": "r²SCAN+U", "program": "dft", "energy_above_hull_meV_per_atom": 0, "magnetic_order": "ferrimagnetic"}, "notes_on_the_results": {"notes": ["Those differ slightly, which adds to the error of any difference between the runs, and can by itself fail a check.", "The Born charges and ε∞ were averaged over the lattice's symmetry, which moved the charges by up to 11% of the largest one.", "The isotopes' scattering is by Tamura's formula, with each atom's density of modes from our own sum over 41,666 wavevectors, in place of phono3py's widths.", "The conductivity along c may not be converged, since the mesh of phonons has no more wavevectors along c than the coarser one that checks it.", "The conductivity would be 14% higher without four-phonon scattering, and 1% lower in the relaxation-time approximation.", "Our own correction for the longest sound waves, which phono3py's mesh samples poorly, gives 8% of the conductivity.", "The grains' walls are taken to scatter every phonon. The conductivity in grains includes 0.66 W/(m K) of tunnelling, which was calculated again with the walls' scattering added to the modes' widths. The values by axis within one grain include tunnelling.", "Tunnelling isn't calculated again for the mean values without four-phonon scattering and with one isotope of each element, but is held at 0.66 W/(m K).", "By the fitted force constants, the lowest optical mode at Γ is 169 cm⁻¹, with 100% of its kinetic energy on F; and the lowest mode of the waves that double the cell, at q = (0, 1/2, 1), is 99 cm⁻¹, with 42% of its kinetic energy on F, 33% on Cu and 25% on Cr. A mode can be low because its atoms are heavy, so these shares needn't show which atom is held most loosely.", "At 600 K its phonons are strongly damped. Heat then also shifts their frequencies, which is left out, and can change the value by a third or more.", "A separate calculation of its harmonic spectrum, by frozen waves, found no imaginary mode at its own wavevectors.", "The remaining notes are on the crystal's structure and ground state.", "The crystal has moments on Cu, which has no U, and in our tests on such compounds the gap in r²SCAN+U was typically a third of HSE06's."]}, "run_times": {"this_property": ["Drawing of randomly displaced supercells: 2 s on 4 vCPUs (AMD EPYC).", "r²SCAN+U single point, 174 runs (spin-polarised): from 10 s (24 atoms, 24 k-points) to 51 s (40 atoms, 50 k-points) on 16 vCPUs, summing to 50 min.", "PBEsol+U single point, 5 runs (8 atoms, 100 k-points, spin-polarised): 7 s to 2.0 min each on 4 vCPUs (AMD EPYC), summing to 5.1 min.", "PBEsol+U search for the lowest filling of the orbitals, 3 runs (8 atoms, 3×3×3 k-mesh, spin-polarised, light settings): 6 to 42 s each on 4 vCPUs (AMD EPYC), summing to 69 s.", "PBEsol+U single point, 6 runs (8 atoms, spin-polarised): from 7 s (48 k-points, light settings) to 18 s (100 k-points) on 4 vCPUs (AMD EPYC), summing to 71 s.", "PBEsol+U single point, 2 runs (8 atoms, spin-polarised): 15 s (448 k-points) and 16 s (384 k-points) on 16 vCPUs (AMD EPYC).", "PBEsol+U relaxation (8 atoms, 6×6×6 k-mesh, spin-polarised, 17 steps): 81 s on 4 vCPUs (AMD EPYC).", "PBEsol+U relaxation, 2 runs (8 atoms, 210 k-points, spin-polarised): 11 s (2 steps) and 32 s (13 steps) on 16 vCPUs (AMD EPYC).", "PBEsol+U single point with band energies, 2 runs (8 atoms, 448 k-points, spin-polarised): 13 s (bands at 45 k-points) and 22 s (bands at 657 k-points) on 16 vCPUs (AMD EPYC).", "PBEsol+U DFPT permittivity and Born charges with their ground state (8 atoms, 252 k-points, further k-points of its own for the field's response, spin-polarised): 89 s on 16 vCPUs (AMD EPYC).", "phono3py and FourPhonon, phonon Boltzmann transport with three-phonon scattering and randomly sampled four-phonon processes, after a fit of force constants to given forces (8 atoms, 1,089 three-phonon q-points): 4.2 min on 16 vCPUs (AMD EPYC).", "Together these used 16 vCPU-hours."]}}